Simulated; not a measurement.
{"formula": "BaAg2Ga2", "space_group": "I4/mmm", "property": "optical response and colour of a metal", "method": {"name": "r²SCAN", "program": "dft", "known_error": "In our tests on 21 metals, its reflectance near 633 nm missed the measured one by 4 percentage points in the median, but by 19 to 28 in copper, TiN and AuAl₂, and in an earlier test by 38 in VN."}, "notes": ["The spectrum is that of independent particles, without local fields or spin–orbit coupling. The free electrons' damping isn't calculated, but taken as 0.1 eV. The transitions between bands are smeared by 0.1 eV, and their lifetimes, which would smooth peaks and dips, are left out.", "A reflectance is a flat surface's at normal incidence, and the colour is that of its mirror reflection in daylight. They and ε are means over polarisations. The film is free-standing and has that mean ε, and the sunlight is AM1.5G. The sphere is far smaller than the wavelength, and a value for a range is a mean over photon energy. The dip is the lowest clear local minimum from 390 to 750 nm, and its place is only rough.", "r²SCAN puts the filled d bands of Ag too high, so any transitions from them begin too low, in a true metal by some tenths of an eV.", "The lowest plasmon is taken as the first energy at which ε₁ rises through zero with an ε₂ under 2, or under 5 if that zero is sharp. The strongest peak of energy loss can lie far higher. Over 8 eV ε₁ often grazes zero, so the plasmon can be many eV wide, and another zero could have counted. Its energy hasn't been tested against measurement."], "values": {"unscreened_plasma_energy_of_free_electrons_eV": 4.39, "least_unscreened_plasma_energy_over_polarisations_eV": 3.98, "polarisation_of_plasmon_and_onset": "along c", "lowest_plasmon_eV": 10.32, "interband_onset_eV": null, "reflectance_percent": {"450 nm": 56, "550 nm": 58, "633 nm": 65, "650 nm": 66}, "permittivity_at_633_nm": {"ε1": -8.7, "ε2": 15}, "dip_in_reflectance": {"wavelength_nm": 550, "reflectance_percent": 58}, "interband_ε2": {"0.5 eV": 42, "0.75 eV": 28, "1 eV": 31, "1.25 eV": 27, "1.5 eV": 24, "2 eV": 14, "3 eV": 7.6, "5 eV": 7.4}, "plasmonic_quality_−ε1/ε2_at_633_nm": 0.58, "colour_CIELAB": {"L*": 82, "a*": 1, "b*": 4, "C*": 4}, "sunlight_absorbed_by_an_opaque_piece_percent": 38, "daylight_through_a_10_nm_film_percent": 31, "width_of_hyperbolic_range_eV": 0.0, "absorption_of_a_small_sphere_in_water_um2_per_um3": {"400 to 700 nm": 25, "700 to 1350 nm": 4.5}, "mean_interband_ε2_from_800_to_2500_nm": 29}, "structure": {"cell": {"a": 4.861, "c": 9.914}, "sites": [["Ba", "2a", 0, 0, 0], ["Ag", "4d", 0, 0.5, 0.25], ["Ga", "4e", 0, 0, 0.3713]], "relaxed_in": "r²SCAN", "starting_structure": "a calculated one from the Open Quantum Materials Database"}, "ground_state": {"method": "r²SCAN", "program": "dft", "energy_above_hull_meV_per_atom": 29, "magnetic_order": "none"}, "notes_on_the_results": {"notes": ["The free electrons' plasma energy is 4.39 eV (4.0 across c and 5.1 along c). The plasmon is given for light polarised along c, where the crystal conducts best. That polarisation's ε₁ first rises through zero at 3.72 eV, but with an ε₂ of 4.4 that is too damped to count as a plasmon. With such a loss a zero counts only if its width is under a fifth of its energy, and this one's width is 1.73 eV. The lowest zero that is sharp, or has little loss, is the plasmon at 10.32 eV.", "Up to 8 eV, the mean ε₂ of the transitions between bands has a local peak of 7.5 at 5.0 eV. For light polarised along c, the ε₂ of the transitions between bands is already over 1 at 0.3 eV, the lowest energy that is looked at, so no onset is given. A clear window, in which it stays under 1 just above the plasmon, is looked for only where the plasmon lies under 5 eV.", "At 633 nm, by axis, ε is −6.6 + 18i across c and −13 + 9.3i along c. Depending on the polarisation, it reflects 60% across c and 75% along c, a contrast of 15 points.", "Between 0.5 and 5 eV, a small sphere of it in water absorbs with its most prominent peak at 4.32 eV, where its cross-section for each volume is 74 μm² per μm³ and ε is −2.1 + 5.7i for the polarisation that absorbs most. The sphere's plasmon needs ε₁ near −3.5 and a small ε₂.", "From 0.83 eV to 1.62 eV, ε₁ is negative for one polarisation and positive for another, and that is the widest of several such stretches. But to count as hyperbolic it has to be larger in size than ε₂ in both, and no such range is 0.05 eV wide. Within that stretch it comes nearest at 1.03 eV, where ε is 6.5 + 26i across c and −22 + 48i along c."]}, "run_times": {"this_property": ["r²SCAN single point with independent-particle optics (5 atoms, 600 k-points, 77 bands, k·p interpolation between the k-points): 50 s on 4 vCPUs (AMD EPYC)."]}}